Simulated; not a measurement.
{"formula": "ZnInPS", "space_group": "R3m", "property": "point defect", "of": {"defect": "C on P's site"}, "method": {"name": "DD-RSH-CAM supercell at one k-point, with the atoms held where r²SCAN left them after a search in PBEsol, and corrected for its size", "program": "VASP 6.6.1, with our DFT code for the band gap and the permittivities, and pydefect 0.10.1 for the correction", "known_error": "Four deep acceptors' levels were 0.4 to 1.2 eV deeper than measured."}, "notes": ["Charges from +1 to −1 were calculated, in a supercell of 48 atoms whose images lie 10.6 Å apart. There, at one mean-value k-point, away from Γ, VASP relaxed nine defect structures with PBEsol, and then, with r²SCAN, the best at each charge that the defect held. A relaxation stops, often at its first step in the second functional, once it is predicted to gain under 4 meV more in the first or 8 meV in the second, and that gain is counted. One that runs out of steps may have up to 50 meV left. The size correction (after Kumagai and Oba) uses a static permittivity of 10.3 to 11.5 by axis.", "The remaining notes are on the crystal's structure and ground state.", "The gap in r²SCAN is typically 20 to 30% too narrow, by our tests."], "caution": "Some of these results are doubtful; see the notes after them.", "values": {"stable_charges": null, "transition_levels": null}, "structure": {"cell": {"a": 4.033, "c": 19.538}, "sites": [["Zn", "3a", 0, 0, 0], ["In", "3a", 0, 0, 0.4977], ["P", "3a", 0, 0, 0.1196], ["S", "3a", 0, 0, 0.6279]], "relaxed_in": "r²SCAN", "starting_structure": "a calculated one from the Alexandria database"}, "ground_state": {"method": "r²SCAN", "program": "our DFT code", "energy_above_hull_meV_per_atom": 67, "magnetic_order": "none"}, "notes_on_the_results": {"notes": ["VASP then ran DD-RSH-CAM on two of the defect's structures and on the perfect cell, with the atoms held. Those are the states that were stable in r²SCAN or might become so, and the hybrid hasn't tested any other charge. The valence-band top is the perfect cell's highest level, moved by r²SCAN's step from its k-point to the true top, and the gap of 2.0 eV is DD-RSH-CAM's by our DFT code. DD-RSH-CAM's share of exact exchange falls from 100% at short range to 14% at long range, which is the inverse of the crystal's electronic permittivity, and is half way between at 0.4 Å.", "Its levels in DD-RSH-CAM aren't settled, since at a charge of 0 a carrier has a wide orbital, which in so small a cell gains up to 0.2 eV too much by exchange with itself.", "Counting from the valence-band top, the study from r²SCAN's energies, in HSE06's gap of 1.7 eV, has (0/−1) shallow, about 0.054 eV from the valence-band top by a hydrogen-like model.", "These further numbers aren't settled. By DD-RSH-CAM's own states, at 0 and −1, (0/−1) lies 0.21 eV above the valence-band top. The energy of so spread a hole depends on the cell. At its one k-point, the perfect crystal's highest filled level lies 0.30 eV below the valence-band top, and the hole gains up to 0.24 eV by exchange with itself."]}, "run_times": {"this_property": ["Our DFT code, r²SCAN DFPT permittivity and Born charges with their ground state (4 atoms, 256 k-points, 864-point k-mesh for the density and further k-points of its own for the field's response): 45 s on 4 vCPUs (AMD EPYC).", "Our DFT code, RPA@r²SCAN dielectric matrix at one q-point with its ground state (4 atoms, 4 k-points, 824 empty bands, 150 eV screening cutoff): 15 s on 4 vCPUs (Intel Xeon).", "Our DFT code, DD-RSH-CAM single point (4 atoms, 196 k-points): 28 s on 16 vCPUs (Intel Xeon).", "Our DFT code, r²SCAN single point (4 atoms, 108 k-points): 3 s on 4 vCPUs (AMD EPYC).", "Our DFT code, HSE06 single point (4 atoms, 196 k-points): 11 s on 16 vCPUs (AMD EPYC).", "Our DFT code, r²SCAN single point with band energies (4 atoms, 196 k-points, bands at 4 k-points): 3 s on 4 vCPUs (AMD EPYC).", "Our DFT code, r²SCAN DFPT Γ-point phonons, permittivity and Born charges with their ground state (4 atoms, 256 k-points, 864-point k-mesh for the density and further k-points of its own for the field's response): 21 s on 16 vCPUs (AMD EPYC).", "pydefect, finite-size charge corrections, 9 runs: 2 to 3 s each on 4 vCPUs (AMD EPYC), summing to 23 s.", "Its runs, timed or not, include those on the perfect crystal, and the semilocal search for the defect's structures."]}}